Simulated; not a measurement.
{"formula": "NiCr3(OH)6Cl2", "space_group": "R-3m", "property": "effective masses", "method": {"name": "r²SCAN+U without spin–orbit coupling or phonons, as the bare bands' conductivity masses, averaged over each edge's carriers at 300 K", "program": "The DFT code and BoltzTraP2 26.3.1"}, "notes": ["A carrier's mass is the harmonic mean over directions.", "The distance to the next band is the least at one k-point, among the states within 0.1 eV of the edge.", "A density-of-states mass is that of one band with both spins which would hold as many carriers.", "The moments are held in their order, which a real crystal may have lost at 300 K. Another order, even of nearly the same energy, can halve or double a heavy mass.", "These masses can depend strongly on the U, and with the same U two codes differed by a quarter in one of our tests. Real carriers in such a crystal may hop as small polarons, which are left out.", "Coordinates of k are in the reciprocal axes of the conventional cell.", "The remaining notes are on the crystal's structure and ground state.", "In our tests on oxides, the gap in r²SCAN with a U missed measured ones by 0.5 eV on average, and was about as often too wide as too narrow.", "r²SCAN+U can choose the wrong magnetic order, or give one to a crystal that really has none."], "caution": "Some of these results are doubtful; see the notes after them.", "values": {"electron_mass_mₑ": 6.3, "electron_masses_by_direction_mₑ": {"in the ab plane": 6.9, "along c": 5.3}, "electron_density_of_states_mass_mₑ": 5.9, "effective_density_of_conduction_states_at_300_K_per_cm3": 3.6e+20, "conduction_bottom_at": "zone-boundary point k = (0, 0.5, 1)", "distance_to_the_next_conduction_band_of_its_spin_eV": 0.03, "distance_to_the_conduction_bottom_of_the_other_spin_eV": 0.32, "hole_mass_mₑ": 16, "hole_masses_by_direction_mₑ": {"in the ab plane": 18, "along c": 14}, "hole_density_of_states_mass_mₑ": 20, "effective_density_of_valence_states_at_300_K_per_cm3": 2.2e+21, "valence_top_at": "Γ", "distance_to_the_next_valence_band_of_its_spin_eV": 0.0, "distance_to_the_valence_top_of_the_other_spin_eV": 2.25}, "structure": {"cell": {"a": 7.132, "c": 13.799}, "sites": [["Ni", "3a", 0, 0, 0], ["Cr", "9d", 0.5, 0, 0.5], ["O", "18h", 0.1246, 0.8754, 0.1023], ["H", "18h", 0.1377, 0.8623, 0.5951], ["Cl", "6c", 0, 0, 0.3136]], "relaxed_in": "r²SCAN+U (U = 2.4 eV on Ni and 1 eV on Cr)", "starting_structure": "a calculated one from the Open Quantum Materials Database"}, "ground_state": {"method": "r²SCAN+U", "program": "dft", "energy_above_hull_meV_per_atom": 59, "magnetic_order": "ferrimagnetic"}, "notes_on_the_results": {"notes": ["Two bands of one spin meet at the valence top, to within 5 meV.", "HSE06 puts the conduction bottom at Γ, so the electrons' masses may differ from these.", "The remaining notes are on the crystal's structure and ground state.", "The lowest calculated mixture of competing phases rests on the fitted energy of Ni, with which that metal's compounds are usually off by 0.1 eV for each of its atoms, and seldom by over 0.3. Alloys and other metal-rich compounds of Ni are left out in r²SCAN+U, and one of them might lower the mixture."], "on_the_method": {"known_error": "We have no test on magnets or on bands as narrow as its electrons' and holes', whose masses depend strongly on the functional and the U, and whose real carriers often hop as small polarons."}}, "run_times": {"this_property": ["r²SCAN+U single point with band energies, 5 runs (18 atoms, 243 k-points, spin-polarised): from 9 s (bands at 1 k-point) to 32 s (bands at 320 k-points) on 16 vCPUs (AMD EPYC), summing to 1.8 min.", "BoltzTraP2, band interpolation and Boltzmann transport (18 atoms, 9 bands, 280 irreducible k-points): 5 s on 4 vCPUs (AMD EPYC).", "Together these used 28 vCPU-minutes."]}}